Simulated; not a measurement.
{"formula": "Ca3YAs3", "space_group": "P2_13", "property": "relaxed structure and formation energy", "method": {"name": "r²SCAN", "program": "dft", "known_error": "On compounds other than oxides and halides in our tests, it missed measured formation enthalpies by 0.06 eV per atom and volumes by 1.6% on average. Its competing phases and elements may have used any of our builds. Put on one zero, their energies agreed within 0.13 meV per atom in nine of ten, but about one magnetic run in fifty ended in another state."}, "notes": ["A learned potential took the relaxation's first steps, and DFT finished it. No distortion of lower symmetry was looked for, except any that an order of spins or orbitals brings, so the crystal may be unstable against one.", "The hull is built from a list of measured and predicted phases of these elements, in the same method. Most of those were relaxed by a learned potential and then loosely by DFT, which in a few left the potential's cell as it was.", "In our tests the cohesive energies of 22 transition metals missed by 0.4 eV per atom on average, and a compound carries its elements' errors in proportion.", "A label such as Ca1 counts that element's sites, in the structure's order.", "Our list of phases has no other structure of this formula, so none was compared.", "The gap in r²SCAN is typically 20 to 30% too narrow, by our tests."], "values": {"formation_energy_eV_per_atom": -1.498, "energy_above_hull_meV_per_atom": 4, "cohesive_energy_eV_per_atom": 4.21, "band_gap_eV": 1.36, "gap_is_direct": false, "least_direct_gap_eV": 1.39, "density_g_per_cm3": 4.13, "volume_Å3_per_atom": 24.94, "magnetic_order": "none", "dimensions_of_bonding": 3, "is_polar": false, "nearest_neighbours_Å": {"Y–As": 2.86, "Ca–As": 2.93}, "neighbours": {"Ca1": "6 As (3 at 2.93 and 3 at 3.26 Å) [CaAs₆ octahedron, uneven bonds, angles 78 to 108°]", "Ca2": "6 As (3 at 2.93 and 3 at 3.25 Å)", "Ca3": "6 As (3 at 2.95 and 3 at 3.20 Å) and 3 Y at 3.48 Å [CaAs₆ octahedron, angles 80 to 106°]", "Y": "6 As (3 at 2.86 and 3 at 3.24 Å) and 3 Ca at 3.48 Å [YAs₆ octahedron, uneven bonds, angles 79 to 107°]", "As": "2 Y at 2.86 and 3.24 Å and 6 Ca at 2.93 to 3.26 Å"}, "shortest_distances_of_other_pairs_Å": {"Ca–Ca": 3.44}, "lowest_mixture_of_other_formulas": [{"formula": "Ca3As2", "space_group": "Pnma", "share_of_atoms": 0.714, "formation_energy_eV_per_atom": -1.376, "structure_is_from": "our own calculations"}, {"formula": "YAs", "space_group": "Fm-3m", "share_of_atoms": 0.286, "formation_energy_eV_per_atom": -1.816, "structure_is_from": "the Materials Project"}], "energy_above_that_mixture_meV_per_atom": 4}, "structure": {"cell": {"a": 8.872}, "sites": [["Ca", "4a", 0.0667, 0.0667, 0.0667], ["Ca", "4a", 0.5707, 0.5707, 0.5707], ["Ca", "4a", 0.8141, 0.8141, 0.8141], ["Y", "4a", 0.3152, 0.3152, 0.3152], ["As", "12b", 0.0058, 0.2495, 0.38]], "relaxed_in": "r²SCAN", "before_relaxation": {"source": "a guess, made by putting other elements into another crystal's structure, and relaxing or resizing it with learned potentials", "space_group": "P2_13", "cell": {"a": 8.876}, "sites": [["Ca", "4a", 0.0679, 0.0679, 0.0679], ["Ca", "4a", 0.5715, 0.5715, 0.5715], ["Ca", "4a", 0.8155, 0.8155, 0.8155], ["Y", "4a", 0.3165, 0.3165, 0.3165], ["As", "12b", 0.0059, 0.2498, 0.3806]]}}, "notes_on_the_results": {"notes": ["Through their 6 As, Ca1 and Ca2 each share faces with 4 Ca and 1 Y, edges with 3 Ca and 3 Y, and corners with 12 Ca (Ca–As–Ca 130 to 162°) and 3 Y. Through its 6 As, Ca3 shares faces with 2 Ca and 3 Y, edges with 6 Ca, and corners with 12 Ca (Ca–As–Ca 133 to 137°) and 3 Y. Through its 6 As, Y shares faces with 5 Ca, edges with 6 Ca, and corners with 9 Ca and 6 Y (Y–As–Y 135°).", "The formation energy is relative to fcc Ca, hcp Y (ferromagnetic in r²SCAN, unlike the real metal; the moments lower that metal by about 40 meV per Y atom) and black As (not its usual form).", "The relaxed crystal is itself among the listed phases, one built by analogy with a form of Ca₃PrAs₃.", "No moments survive from a start with parallel spins.", "The band gap is indirect, from Γ to a point near k = (0.3, 0, 0). At their nearest, the two edges' k-points lie 0.21 Å⁻¹ apart. The least direct gap lies at Γ. Here k is in the reciprocal axes of the conventional cell."]}, "run_times": {"relaxation_and_ground_state": ["The learned potential PET-MAD, first guess at the structure, which DFT may not use (28 atoms): 12 s on 4 vCPUs (AMD EPYC).", "r²SCAN single point, 2 runs (28 atoms): 34 s (54 k-points) and 36 s (3×3×3 k-mesh, spin-polarised) on 4 vCPUs (AMD EPYC).", "r²SCAN relaxation (28 atoms, 3×3×3 k-mesh, 4 steps): 13 s on 16 vCPUs (AMD EPYC).", "r²SCAN single point with band energies, 3 runs (28 atoms, 3×3×3 k-mesh): from 13 s (bands at 12 k-points) to 34 s (bands at 32 k-points) on 16 vCPUs (AMD EPYC), summing to 64 s.", "Together these used 26 vCPU-minutes."]}}